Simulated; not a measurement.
{"property": "adsorption energy", "adsorbate": "CF2", "adsorbate_name": "difluorocarbene", "adsorbate_formula": "CF2", "surface": "bare Rh(111)", "series": ["Adsorption of CFx on bare Rh(111), changing the number of F", "Adsorption of CF2 on the close-packed faces of bare metals, changing the metal"], "definition": "The energy of the slab with one adsorbate, less those of the relaxed clean slab and the free adsorbate, so that a negative one means binding. It has no zero-point, thermal or spin–orbit term.", "method": "Plane-wave PAW DFT, with a dipole correction and Gaussian smearing of 0.2 eV, extrapolated to none. r²SCAN+rVV10 relaxed the slabs at a cutoff of 570 eV with a shifted 2×2 mesh, and their energies are single points with a Γ-centred 3×3 mesh. rev-vdW-DF2 and vdW-DF2 each relaxed the lowest structure and its references again, with no search of its own (so a looser form may be lower in it) and with the slab scaled to its own lattice, at 510 eV (570 for vdW-DF2). The free adsorbate is in a box, at Γ with 0.01 eV of smearing. The DFT code's cutoffs are the middle of a smooth edge, and its single points have its search for lower electronic states. The slab's runs have no spin, though r²SCAN+rVV10 would lower the clean one's free energy at this smearing by 0.10 eV by making it magnetic, which is probably an artefact.", "slab": "The slab was cut from the bulk crystal, with 4 atomic layers. The lowest 2 are held at the bulk's places. Its cell has 64 Rh, and one adsorbate on one side, which is 1.01 per nm².", "search": "The learned potential PET-MAD with D3 and another learned potential proposed poses from 208 starts and 24 further moves. DFT took a few steps in 8 trials, and went on to relax 2. The search was for the whole molecule, and didn't look for its reactions, whose products may lie much lower. Starts were put in contact, so a barrier may lie between the gas and a structure here.", "known_errors": "Against 21 measured energies of atoms, CH₃, CO and NO on late transition metals, most at a higher coverage than ours, r²SCAN+rVV10 failed our check. It missed them by 0.55 eV on average (23% of their mean), always binding too strongly, and changes between like cases by 0.14 eV (38%). The other methods' errors in the energies were 20% in rev-vdW-DF2, 8% in vdW-DF2 and 8% in RPBE. For CO and NO alone r²SCAN+rVV10's error was 51%, and it put CO on another site on 4 of 5 metals where it is measured on top. None of those adsorbates had F. Against the RPA on its own structures, on Cu, Ru, Mo and TiN, r²SCAN+rVV10 bound molecules more strongly by 0.42 eV on average (44%, in 38 cases), and atoms and radicals by 0.45 eV (12%, in 17). rev-vdW-DF2 did so by 21% and 13%. In 70 random cases, two searches that were at least as thorough as this one differed by over 0.05 eV in five (by up to 1.2 eV, or about 50%), and in a sixth only one of them found a minimum with the molecule whole. So a lower structure is missed in a few per cent or more. In 25 cases, 1.3 to 2 times the area moved the energy by 0.02 eV on average (1%), and 0.19 at most. On ten metallic faces two more held layers moved CO's and O's energies by 0.06 eV on average (2%), and by 0.13 at most.", "adsorption_energy_eV": {"r²SCAN+rVV10": -3.01, "rev-vdW-DF2": -2.72, "vdW-DF2": -2.16}, "agreement": "The 3 functionals agree on the sign. They span 0.85 eV, or 28% of r²SCAN+rVV10's value.", "in_r²SCAN+rVV10": {"geometry": {"about": "A bond here is a distance within 0.4 Å of the sum of two covalent radii, or 0.3 Å with H.", "binding": "Its C is bonded to 2 Rh of the surface.", "bonds_to_the_surface": {"adsorbate C (which had bonds to 2 F) to surface Rh": {"ang": [2.01, 2.01], "bond_index_ICOBI": [0.68, 0.67]}}, "height_of_its_lowest_C_over_the_outermost_Rh_ang": 1.63, "its_most_changed_bonds_free_and_adsorbed_ang": {"C–F": [[1.305, 1.358], [1.305, 1.357]]}, "angles_free_and_adsorbed_deg": {"at its bonded C": [[104.5], [103.8]]}, "largest_move_in_the_slab_but_for_H_ang": {"Rh": 0.14}, "shortest_distance_to_its_periodic_images_ang": 8.93}, "parts_of_the_energy_eV": {"straining_the_slab": 0.16, "straining_the_adsorbate": 0.11, "joining_the_two_in_those_shapes": -3.28}, "rVV10's_term_within_the_whole_eV": -0.24, "bader_charges_e": {"net_on_the_adsorbate's_atoms": -0.33, "at_its_closest_bonds_before_and_after": {"adsorbate C (which had bonds to 2 F)": [1.37, 1.0], "surface Rh": [-0.06, 0.06]}}, "dipole_of_the_free_adsorbate_debye": 0.68, "work_function_clean_and_covered_eV": [5.23, 5.43], "d_band_centre_of_the_clean_site_from_the_fermi_level_eV": {"Rh": -1.91}, "vibrations": {"about": "Harmonic and unscaled. The slab is fixed. Modes against the surface are rough, and those under 100 cm⁻¹ aren't listed.", "free_per_cm": [1214, 1086, 669], "adsorbed_per_cm": [1028, 965, 608, 470, 276, 257, 154, 146], "change_of_zero_point_energy_on_adsorption_eV": 0.06}, "other_relaxed_structures": [{"binding": "Its C is bonded to 1 Rh of the surface.", "closest_bonds": ["adsorbate C (which had bonds to 2 F) to surface Rh, 1.84 Å"], "energy_from_the_same_zero_eV": -2.73}], "structure": {"about": "In Å, from the slab's nearest atom, with z along the outward normal.", "cell_ang": [[10.714, 0.0, 0.0], [-5.357, 9.279, 0.0], [0.0, 0.0, 23.0]], "adsorbate": ["C -1.33 -0.01 1.51", "F -1.33 1.05 2.35", "F -1.33 -1.08 2.35"], "nearest_atoms_of_the_slab": ["Rh 0.00 0.00 0.00", "Rh -2.67 0.00 0.01", "Rh -1.33 -2.37 -0.14", "Rh -1.34 2.38 -0.13", "Rh 1.35 -2.33 -0.12", "Rh -4.02 -2.32 -0.13", "Rh -1.33 0.76 -2.27", "Rh 1.35 2.32 -0.13", "Rh -4.01 2.32 -0.13", "Rh -2.66 -1.54 -2.28"]}}, "as_the_other_functionals_relaxed_it": {"rev-vdW-DF2": {"lattice_longer_by_percent": 0.6, "bond_from_its_C_to_Rh_ang": 2.03}, "vdW-DF2": {"lattice_longer_by_percent": 4.3, "bond_from_its_C_to_Rh_ang": 2.07}}, "orbital_levels_from_the_vacuum_eV": {"about": "An empty level within 1.2 eV of the vacuum is left out.", "r²SCAN+rVV10": {"free_adsorbate": {"highest_filled": -7.59, "lowest_empty": -3.33}}}, "runs_below": "They are those on the slab with its adsorbate, and any that ran out of memory. The references' had like inputs, and are left out with their warnings. The first steps were stopped after six on purpose, which the DFT code can call a failure.", "run_times": ["relaxations with a learned potential, and not DFT (67 atoms): 16 s on one shared H100.", "search for poses with the learned potential PET-MAD-S 1.6.0 and D3 (67 atoms): 385 s on 16 vCPUs (Intel Xeon).", "r²SCAN+rVV10 first steps from several poses in the DFT code, 2 runs (67 atoms): 571 to 1,916 s each on 8 vCPUs (AMD EPYC, Intel Xeon).", "r²SCAN+rVV10 forces at displaced structures, for vibrations, in the DFT code (67 atoms): 1,004 s on 8 vCPUs (AMD EPYC).", "r²SCAN+rVV10 single point, 2 runs (67 atoms): 281 to 494 s each on 8 vCPUs (AMD EPYC).", "rev-vdW-DF2 relaxation (67 atoms): 63 s on 8 vCPUs (AMD EPYC).", "rev-vdW-DF2 single point (67 atoms): 73 s on 8 vCPUs (AMD EPYC).", "vdW-DF2 relaxation (67 atoms): 91 s on 8 vCPUs (AMD EPYC).", "vdW-DF2 single point (67 atoms): 69 s on 8 vCPUs (AMD EPYC)."]}